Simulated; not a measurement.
{"formula": "Sr6AgN", "space_group": "C2/m", "property": "magnetic ground state among collinear orders", "method": {"name": "r²SCAN+rVV10", "program": "dft", "known_error": "On metals with no moment on V to Ni or in an f shell in our tests, it told rightly whether a magnet has a net moment or is an antiferromagnet in 4 of 7, gave moments to 7 of 18 that have no magnetic order, and made weak magnets' moments several times too large. Its competing phases and elements may have used any of our builds. Put on one zero, their energies agreed within 0.13 meV per atom in nine of ten, but about one magnetic run in fifty ended in another state."}, "notes": ["The moments are spins alone, and a site's is that within a sphere whose radius is about 0.4 of its atom's shortest bond.", "The polarisation is averaged over about 0.1 eV."], "caution": "Some of these results are doubtful; see the notes after them.", "structure": {"cell": {"a": 7.521, "b": 12.272, "c": 7.084, "beta": 105.81}, "sites": [["Sr", "4i", 0.2497, 0, 0.6933], ["Sr", "8j", 0.1845, 0.348, 0.7381], ["Ag", "2a", 0, 0, 0], ["N", "2d", 0, 0.5, 0.5]], "relaxed_in": "r²SCAN+rVV10", "starting_structure": "a calculated one from the Alexandria database"}, "values": {"magnetic_order": "ferromagnetic", "kind_of_order_is_decided_in_this_method": false, "net_moment_μB_per_formula_unit": 0.63, "magnetisation_T": 0.023, "site_moments_μB": {"N": 0.04}, "spin_polarisation_at_fermi_level_percent": 16, "list_of_orders": [{"order": "parallel spins", "energy_meV_per_magnetic_atom": 0}, {"order": "no moments", "energy_meV_per_magnetic_atom": 13.4}]}, "ground_state": {"method": "r²SCAN+rVV10", "program": "dft", "energy_above_hull_meV_per_atom": 65}, "notes_on_the_results": {"notes": ["By their coarse meshes of k-points, the list's energies can be several meV off.", "The magnetic order is undecided, since no order with opposed spins was tried. The values are for parallel spins. DFT often gives a metal weak moments that the real one lacks, so this one's may not be real.", "This is the lowest state found from two collinear starts. The list's distances and energies, per magnetic atom, are from rougher runs with fewer k-points, on the structure relaxed from parallel spins. With the two compared states relaxed and with the full k-points, the best other state lies 11.4 meV per magnetic atom higher. Most of the moment lies outside the spheres of the atoms that count as magnetic, so these energies aren't couplings between those atoms' spins. The atoms that count as magnetic here are 2/3 of the Sr and all of the N."]}}